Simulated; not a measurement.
{"formula": "WS2", "space_group": "R3m", "property": "core-level binding energy in X-ray photoemission", "of": {"line": "S 2p3/2"}, "method": {"name": "HSE06 without the valence electrons' spin–orbit coupling, with a core electron taken out of one atom in a supercell of 48 atoms, and the valence electrons relaxed (ΔSCF)", "program": "dft", "known_error": "In our tests without moments, this calculation in HSE06 missed 25 measured lines of B to Ti by 0.45 eV on average, mostly on the low side."}, "notes": ["The hole leaves the supercell charged. The DFT code adds 0.22 eV for its periodic images, with the electrons' permittivity of 5.5 to 13.3 that it gives in r²SCAN.", "Counted from the valence band's top, an energy tells as much of that top as of the atom's charge, and a spectrum that is counted from the Fermi level would lie higher.", "The sites of S are numbered as the structure lists them, and a value without a site is the mean over its atoms.", "The energies are the calculation's own, with no measured line to set their scale. In the supercell, the DFT code's search for a lower state of the electrons was off. Satellites, vibrations and surfaces are left out.", "The remaining notes are on the crystal's structure and ground state.", "The gap in r²SCAN+rVV10 is typically 20 to 30% too narrow, by our tests.", "With spin–orbit coupling a gap in r²SCAN+rVV10 is usually too narrow, so it needn't be nearer the real one than the gap without."], "structure": {"cell": {"a": 3.172, "c": 18.714}, "sites": [["W", "3a", 0, 0, 0], ["S", "3a", 0, 0, 0.2499], ["S", "3a", 0, 0, 0.4168]], "relaxed_in": "r²SCAN+rVV10", "starting_structure": "a measured one from the Crystallography Open Database"}, "values": {"binding_energy_from_the_valence_band_top_eV": 161.71, "binding_energy_from_the_valence_band_top_by_site_eV": {"S1": 161.7, "S2": 161.72}, "counted_from": "the valence band's top"}, "ground_state": {"method": "r²SCAN+rVV10", "program": "dft", "energy_above_hull_meV_per_atom": 0, "magnetic_order": "none"}, "notes_on_the_results": {"notes": ["The same calculation in plain r²SCAN gives a mean of 163.91 eV. Part of that difference is the core's own, and alike in all of the element's crystals.", "The energies include +0.15 eV, by which a finer search of the k-points moves their zero in the ground state's own functional."]}, "run_times": {"this_property": ["HSE06 single point (3 atoms, 432 k-points): 10 s on 16 vCPUs (AMD EPYC).", "r²SCAN DFPT permittivity and Born charges with their ground state (3 atoms, 722 k-points, further k-points of its own for the field's response): 16 s on 4 vCPUs (AMD EPYC).", "pydefect, image-charge correction: 1 s on 4 vCPUs (AMD EPYC).", "HSE06 ΔSCF core-level binding energy from a ground state and a spin-polarised core-hole run, 2 runs (48 atoms, 3×3×3 k-mesh): 11 to 16 min each on 32 vCPUs (AMD EPYC).", "r²SCAN+rVV10 single point (3 atoms, 432 k-points): 3 s on 4 vCPUs (AMD EPYC).", "r²SCAN single point (3 atoms, 432 k-points): 4 s on 4 vCPUs (AMD EPYC).", "r²SCAN ΔSCF core-level binding energy from a ground state and a spin-polarised core-hole run, 2 runs (48 atoms, 3×3×3 k-mesh): 62 to 79 s each on 16 vCPUs.", "Together these used 15 vCPU-hours."]}}